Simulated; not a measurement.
{"formula": "Si64F", "space_group": "P-43m", "property": "Bader charges", "method": {"name": "r²SCAN, with Bader's analysis of the density", "program": "our DFT code", "known_error": "In our tests on over 100 crystals, our DFT code's and VASP's mean charges of an element differed by 0.01 e in the median, and by about 0.3 e at most, in perchlorates, where our DFT code's match a calculation with all the electrons."}, "notes": ["Sites are numbered by element in the order of the structure's list, and are given only where an element's atoms differ by 0.05 e or more.", "A Bader charge is not an oxidation state: in a salt it's usually smaller, and in an alloy it also counts how the atoms share the space.", "Our own script averages the atoms' charges, and gives any maximum of the density on a bond between two like atoms of a non-metal or metalloid to those atoms.", "Electrons between the atoms, as in an electride, count as an atom's unless the density has a maximum there."], "values": {"mean_charges_e": {"Si": 0.01, "F": -0.85}, "charges_of_unlike_sites_e": {"Si1": 0.28, "Si2": -0.05, "Si3": -0.01, "Si4": -0.01, "Si5": 0.08, "Si6": 0.0, "Si7": -0.01, "Si8": -0.01, "Si9": -0.01}, "mean_basin_volumes_Å3": {"Si": 20.1, "F": 10.5}}, "structure": {"cell": {"a": 10.904}, "sites": [["Si", "4e", 0.1237, 0.1237, 0.1237], ["Si", "4e", 0.2492, 0.2492, 0.2492], ["Si", "4e", 0.6252, 0.6252, 0.6252], ["Si", "4e", 0.7504, 0.7504, 0.7504], ["Si", "6f", 0.2532, 0, 0], ["Si", "6g", 0.2497, 0.5, 0.5], ["Si", "12h", 0.2509, 0.5, 0], ["Si", "12i", 0.1251, 0.1251, 0.6236], ["Si", "12i", 0.3748, 0.3748, 0.1256], ["F", "1a", 0, 0, 0]], "relaxed_in": "r²SCAN", "starting_structure": "a calculated one from the Open Quantum Materials Database"}, "ground_state": {"method": "r²SCAN", "program": "our DFT code", "energy_above_hull_meV_per_atom": 49, "magnetic_order": "none"}, "notes_on_the_results": {"notes": ["The remaining notes are on the crystal's structure and ground state.", "The ground state's Fermi level lies about 0.3 eV below a gap of about 0.8 eV, with 1 hole between them for every 65 atoms."]}, "run_times": {"this_property": ["Our DFT code, r²SCAN single point with Bader charges (65 atoms, 256 k-points): 85 s on 16 vCPUs (Intel Xeon)."]}}